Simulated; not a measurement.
{"material": "amorphous Zr₀.₈Ba₀.₂O₁.₁N₀.₄₇ on GaN", "family": "amorphous insulators on GaN and silicon carbide", "design": {"channel": "GaN", "host": "Zr", "guest": "Ba", "share": 0.2, "nitrogen": 0.3}, "what": "one periodic stack of amorphous Zr₀.₈Ba₀.₂O₁.₁N₀.₄₇ and GaN(0001), with two interfaces", "formula": "Ba8Ga120Zr33H18N142O50", "method": "Quenched from the melt with the learned potential PET-MAD, and partly relaxed in r²SCAN with the channel's inner planes held. The barriers use this stack's line-up, HSE06 edges for the channel, and dielectric-dependent PBE0 edges for the vibrating glass. The channel is two mirrored halves, whose backs are capped with hydrogen and face each other across a gap.", "check_against_measurements": {"summary": "Barriers for holes were compared with 18 photoemission values from three groups, mostly of simple oxides on GaN. A change of insulator within one group's values was 0.63 eV off, against 1.03 eV for predicting no change, but among the metal oxides alone it was hardly better than predicting no change. Barriers for electrons failed the same check (1.6 eV off, no better than no change), and oxynitrides, the interface's own dipole and the other properties are unchecked.", "properties": {"barrier for holes": {"bar": "missed, with an error in a change of 0.63 eV, where 0.5 was allowed and predicting no change gives 1.03", "least_change_taken_as_resolved": "0.65 eV"}}, "failed": {"barrier for electrons": "an error in a change of 1.63 eV, against a bar of 0.50 and 1.60 for predicting no change"}}, "known_limit": "Against 12 measured cases on GaN and SiC, ten of this method's conduction edges were within about 0.8 eV, as often high as low. MgO's was about 3 eV too low, and that of an oxide of Al and Ti 1.5 eV too high. So a change in the barrier for electrons between insulators was no better than predicting none.", "caveats": ["By our own rule, a cell is partly crystallised if its cations' strongest Bragg peak is over half a perfect crystal's. Glassy ones have 0.15 to 0.4 of it, and some lie between.", "The hybrid's gaps of these glasses can miss those of real films by about 2 eV either way. Silica's is 9.9 eV against a measured 8.9 (Afanas'ev and Stesmans, 2000), and MgO's barriers on GaN are 2.3 eV for holes and 0.1 for electrons, against a measured 1.2 and 2.8 (Supardan and colleagues, 2019)."], "against_photoemission": "This very pair wasn't compared. In the check's ZrO₂ on GaN, the insulator's conduction edge over the channel's valence edge is 0.32 eV below one group's measured value, and the barrier for holes is 0.75 eV above one group's measured value. Nitrogen moves the valence edge, and this design may miss by another amount.", "quench_ps": 13.8, "partly_crystallised": false, "strongest_bragg_peak_of_the_cations": 0.264, "barriers_ev": {"electrons": 0.953, "holes": -0.003}, "r2scan_gap_at_one_k_point_ev": 1.876, "largest_force_left_ev_angstrom": 0.1, "structure_from_learned_potential": {"lattice_angstrom": [[9.567, 5.524, 0.0], [-9.567, 5.524, 0.0], [0.0, 0.0, 47.51]], "sites_fractional": [["Ga", 0.0062, 0.5039, 0.5909], ["Ga", 0.1714, 0.8347, 0.5918], ["Ga", 0.0079, 0.0031, 0.5888], ["Ga", 0.1665, 0.3297, 0.5939], ["Ga", 0.3336, 0.6653, 0.5893], ["Ga", 0.3388, 0.1665, 0.5911], ["Ga", 0.5001, 0.4995, 0.5895], ["Ga", 0.671, 0.8371, 0.5803], ["Ga", 0.5038, 0.0023, 0.594], ["Ga", 0.6707, 0.3342, 0.5897], ["Ga", 0.8362, 0.6714, 0.5933], ["Ga", 0.8348, 0.17, 0.5897], ["N", 0.1693, 0.6693, 0.5768], ["N", 0.3376, 0.9988, 0.5775], ["N", 0.1726, 0.1691, 0.5767], ["N", 0.3312, 0.4972, 0.5772], ["N", 0.5021, 0.8358, 0.577], ["N", 0.5053, 0.3356, 0.5767], ["N", 0.6695, 0.6676, 0.5769], ["N", 0.8393, 0.0045, 0.576], ["N", 0.6671, 0.1654, 0.5768], ["N", 0.8381, 0.5053, 0.5779], ["N", 0.0031, 0.8329, 0.5776], ["N", 0.0038, 0.3359, 0.578], ["Ga", 0.1662, 0.6672, 0.5359], ["Ga", 0.3337, 0.9998, 0.5366], ["Ga", 0.1686, 0.1682, 0.5361], ["Ga", 0.332, 0.4986, 0.5362], ["Ga", 0.4973, 0.8342, 0.535], ["Ga", 0.5003, 0.3327, 0.5358], ["Ga", 0.6673, 0.6637, 0.5349], ["Ga", 0.8369, 0.0034, 0.5343], ["Ga", 0.6659, 0.166, 0.536], ["Ga", 0.8343, 0.5008, 0.5365], ["Ga", 0.0007, 0.8326, 0.5363], ["Ga", 0.0018, 0.3346, 0.5365], ["N", 0.0, 0.5, 0.5224], ["N", 0.1667, 0.8333, 0.5224], ["N", 0.0, 0.0, 0.5224], ["N", 0.1667, 0.3333, 0.5224], ["N", 0.3333, 0.6667, 0.5224], ["N", 0.3333, 0.1667, 0.5224], ["N", 0.5, 0.5, 0.5224], ["N", 0.6667, 0.8333, 0.5224], ["N", 0.5, 0.0, 0.5224], ["N", 0.6667, 0.3333, 0.5224], ["N", 0.8333, 0.6667, 0.5224], ["N", 0.8333, 0.1667, 0.5224], ["Ga", 0.0, 0.5, 0.4812], ["Ga", 0.1667, 0.8333, 0.4812], ["Ga", 0.0, 0.0, 0.4812], ["Ga", 0.1667, 0.3333, 0.4812], ["Ga", 0.3333, 0.6667, 0.4812], ["Ga", 0.3333, 0.1667, 0.4812], ["Ga", 0.5, 0.5, 0.4812], ["Ga", 0.6667, 0.8333, 0.4812], ["Ga", 0.5, 0.0, 0.4812], ["Ga", 0.6667, 0.3333, 0.4812], ["Ga", 0.8333, 0.6667, 0.4812], ["Ga", 0.8333, 0.1667, 0.4812], ["N", 0.1667, 0.6667, 0.4678], ["N", 0.3333, 1.0, 0.4678], ["N", 0.1667, 0.1667, 0.4678], ["N", 0.3333, 0.5, 0.4678], ["N", 0.5, 0.8333, 0.4678], ["N", 0.5, 0.3333, 0.4678], ["N", 0.6667, 0.6667, 0.4678], ["N", 0.8333, 1.0, 0.4678], ["N", 0.6667, 0.1667, 0.4678], ["N", 0.8333, 0.5, 0.4678], ["N", 0.0, 0.8333, 0.4678], ["N", 1.0, 0.3333, 0.4678], ["Ga", 0.1667, 0.6667, 0.4266], ["Ga", 0.3333, 1.0, 0.4266], ["Ga", 0.1667, 0.1667, 0.4266], ["Ga", 0.3333, 0.5, 0.4266], ["Ga", 0.5, 0.8333, 0.4266], ["Ga", 0.5, 0.3333, 0.4266], ["Ga", 0.6667, 0.6667, 0.4266], ["Ga", 0.8333, 1.0, 0.4266], ["Ga", 0.6667, 0.1667, 0.4266], ["Ga", 0.8333, 0.5, 0.4266], ["Ga", 0.0, 0.8333, 0.4266], ["Ga", 1.0, 0.3333, 0.4266], ["N", 0.0, 0.5, 0.4131], ["N", 0.1667, 0.8333, 0.4131], ["N", 0.0, 0.0, 0.4131], ["N", 0.1667, 0.3333, 0.4131], ["N", 0.3333, 0.6667, 0.4131], ["N", 0.3333, 0.1667, 0.4131], ["N", 0.5, 0.5, 0.4131], ["N", 0.6667, 0.8333, 0.4131], ["N", 0.5, 0.0, 0.4131], ["N", 0.6667, 0.3333, 0.4131], ["N", 0.8333, 0.6667, 0.4131], ["N", 0.8333, 0.1667, 0.4131], ["Ga", 0.0, 0.5, 0.3719], ["Ga", 0.1667, 0.8333, 0.3719], ["Ga", 0.0, 0.0, 0.3719], ["Ga", 0.1667, 0.3333, 0.3719], ["Ga", 0.3333, 0.6667, 0.3719], ["Ga", 0.3333, 0.1667, 0.3719], ["Ga", 0.5, 0.5, 0.3719], ["Ga", 0.6667, 0.8333, 0.3719], ["Ga", 0.5, 0.0, 0.3719], ["Ga", 0.6667, 0.3333, 0.3719], ["Ga", 0.8333, 0.6667, 0.3719], ["Ga", 0.8333, 0.1667, 0.3719], ["N", 0.1667, 0.6667, 0.3584], ["N", 0.3333, 1.0, 0.3584], ["N", 0.1667, 0.1667, 0.3584], ["N", 0.3333, 0.5, 0.3584], ["N", 0.5, 0.8333, 0.3584], ["N", 0.5, 0.3333, 0.3584], ["N", 0.6667, 0.6667, 0.3584], ["N", 0.8333, 1.0, 0.3584], ["N", 0.6667, 0.1667, 0.3584], ["N", 0.8333, 0.5, 0.3584], ["N", 0.0, 0.8333, 0.3584], ["N", 1.0, 0.3333, 0.3584], ["H", 0.3333, 1.0, 0.337], ["H", 0.1667, 0.1667, 0.337], ["H", 0.3333, 0.5, 0.337], ["H", 0.5, 0.8333, 0.337], ["H", 0.6667, 0.6667, 0.337], ["H", 0.6667, 0.1667, 0.337], ["H", 0.8333, 0.5, 0.337], ["H", 0.0, 0.8333, 0.337], ["H", 1.0, 0.3333, 0.337], ["Ga", 0.0039, 0.5084, 0.9979], ["Ga", 0.1702, 0.8406, 0.9993], ["Ga", 0.9987, 0.0043, 0.9982], ["Ga", 0.1693, 0.3393, 0.9973], ["Ga", 0.3339, 0.6702, 0.0009], ["Ga", 0.3374, 0.1719, 0.9997], ["Ga", 0.5038, 0.5033, 0.9993], ["Ga", 0.667, 0.8396, 0.9987], ["Ga", 0.5011, 0.0033, 0.0018], ["Ga", 0.6727, 0.3424, 0.0018], ["Ga", 0.8376, 0.6727, 0.0076], ["Ga", 0.8348, 0.173, 0.0], ["N", 0.1689, 0.6728, 0.0133], ["N", 0.3338, 0.0049, 0.0141], ["N", 0.1676, 0.1705, 0.0115], ["N", 0.3366, 0.5032, 0.0129], ["N", 0.5015, 0.8352, 0.014], ["N", 0.503, 0.3393, 0.0138], ["N", 0.6689, 0.6728, 0.0126], ["N", 0.8331, 0.004, 0.0129], ["N", 0.6699, 0.173, 0.0141], ["N", 0.8388, 0.5066, 0.0146], ["N", 0.0029, 0.8414, 0.0135], ["N", 0.0031, 0.3397, 0.0126], ["Ga", 0.1668, 0.6672, 0.0543], ["Ga", 0.3333, 0.0007, 0.0548], ["Ga", 0.1669, 0.1677, 0.0536], ["Ga", 0.333, 0.4998, 0.0542], ["Ga", 0.5001, 0.8333, 0.0549], ["Ga", 0.4998, 0.3338, 0.0548], ["Ga", 0.6648, 0.6674, 0.0552], ["Ga", 0.8334, 0.0006, 0.0542], ["Ga", 0.6675, 0.1671, 0.055], ["Ga", 0.8346, 0.4991, 0.0558], ["Ga", 0.0028, 0.8367, 0.0553], ["Ga", 0.001, 0.3343, 0.0539], ["N", 0.0, 0.5, 0.0681], ["N", 0.1667, 0.8333, 0.0681], ["N", 0.0, 0.0, 0.0681], ["N", 0.1667, 0.3333, 0.0681], ["N", 0.3333, 0.6667, 0.0681], ["N", 0.3333, 0.1667, 0.0681], ["N", 0.5, 0.5, 0.0681], ["N", 0.6667, 0.8333, 0.0681], ["N", 0.5, 0.0, 0.0681], ["N", 0.6667, 0.3333, 0.0681], ["N", 0.8333, 0.6667, 0.0681], ["N", 0.8333, 0.1667, 0.0681], ["Ga", 0.0, 0.5, 0.1093], ["Ga", 0.1667, 0.8333, 0.1093], ["Ga", 0.0, 0.0, 0.1093], ["Ga", 0.1667, 0.3333, 0.1093], ["Ga", 0.3333, 0.6667, 0.1093], ["Ga", 0.3333, 0.1667, 0.1093], ["Ga", 0.5, 0.5, 0.1093], ["Ga", 0.6667, 0.8333, 0.1093], ["Ga", 0.5, 0.0, 0.1093], ["Ga", 0.6667, 0.3333, 0.1093], ["Ga", 0.8333, 0.6667, 0.1093], ["Ga", 0.8333, 0.1667, 0.1093], ["N", 0.1667, 0.6667, 0.1228], ["N", 0.3333, 1.0, 0.1228], ["N", 0.1667, 0.1667, 0.1228], ["N", 0.3333, 0.5, 0.1228], ["N", 0.5, 0.8333, 0.1228], ["N", 0.5, 0.3333, 0.1228], ["N", 0.6667, 0.6667, 0.1228], ["N", 0.8333, 1.0, 0.1228], ["N", 0.6667, 0.1667, 0.1228], ["N", 0.8333, 0.5, 0.1228], ["N", 0.0, 0.8333, 0.1228], ["N", 1.0, 0.3333, 0.1228], ["Ga", 0.1667, 0.6667, 0.164], ["Ga", 0.3333, 1.0, 0.164], ["Ga", 0.1667, 0.1667, 0.164], ["Ga", 0.3333, 0.5, 0.164], ["Ga", 0.5, 0.8333, 0.164], ["Ga", 0.5, 0.3333, 0.164], ["Ga", 0.6667, 0.6667, 0.164], ["Ga", 0.8333, 1.0, 0.164], ["Ga", 0.6667, 0.1667, 0.164], ["Ga", 0.8333, 0.5, 0.164], ["Ga", 0.0, 0.8333, 0.164], ["Ga", 1.0, 0.3333, 0.164], ["N", 0.0, 0.5, 0.1775], ["N", 0.1667, 0.8333, 0.1775], ["N", 0.0, 0.0, 0.1775], ["N", 0.1667, 0.3333, 0.1775], ["N", 0.3333, 0.6667, 0.1775], ["N", 0.3333, 0.1667, 0.1775], ["N", 0.5, 0.5, 0.1775], ["N", 0.6667, 0.8333, 0.1775], ["N", 0.5, 0.0, 0.1775], ["N", 0.6667, 0.3333, 0.1775], ["N", 0.8333, 0.6667, 0.1775], ["N", 0.8333, 0.1667, 0.1775], ["Ga", 0.0, 0.5, 0.2187], ["Ga", 0.1667, 0.8333, 0.2187], ["Ga", 0.0, 0.0, 0.2187], ["Ga", 0.1667, 0.3333, 0.2187], ["Ga", 0.3333, 0.6667, 0.2187], ["Ga", 0.3333, 0.1667, 0.2187], ["Ga", 0.5, 0.5, 0.2187], ["Ga", 0.6667, 0.8333, 0.2187], ["Ga", 0.5, 0.0, 0.2187], ["Ga", 0.6667, 0.3333, 0.2187], ["Ga", 0.8333, 0.6667, 0.2187], ["Ga", 0.8333, 0.1667, 0.2187], ["N", 0.1667, 0.6667, 0.2321], ["N", 0.3333, 1.0, 0.2321], ["N", 0.1667, 0.1667, 0.2321], ["N", 0.3333, 0.5, 0.2321], ["N", 0.5, 0.8333, 0.2321], ["N", 0.5, 0.3333, 0.2321], ["N", 0.6667, 0.6667, 0.2321], ["N", 0.8333, 1.0, 0.2321], ["N", 0.6667, 0.1667, 0.2321], ["N", 0.8333, 0.5, 0.2321], ["N", 0.0, 0.8333, 0.2321], ["N", 1.0, 0.3333, 0.2321], ["H", 0.3333, 1.0, 0.2536], ["H", 0.1667, 0.1667, 0.2536], ["H", 0.3333, 0.5, 0.2536], ["H", 0.5, 0.8333, 0.2536], ["H", 0.6667, 0.6667, 0.2536], ["H", 0.6667, 0.1667, 0.2536], ["H", 0.8333, 0.5, 0.2536], ["H", 0.0, 0.8333, 0.2536], ["H", 1.0, 0.3333, 0.2536], ["Zr", 0.0119, 0.3599, 0.9383], ["Zr", 0.158, 0.6442, 0.8146], ["O", 0.7087, 0.3386, 0.6282], ["O", 0.0976, 0.5146, 0.6907], ["Zr", 0.3428, 0.7985, 0.8724], ["O", 0.494, 0.5045, 0.6283], ["O", 0.7766, 0.4647, 0.8656], ["O", 0.5457, 0.9371, 0.739], ["Zr", 0.1092, 0.6956, 0.9337], ["Zr", 0.3421, 0.0112, 0.6551], ["Zr", 0.9915, 0.8539, 0.871], ["O", 0.196, 0.383, 0.7409], ["Zr", 0.0058, 0.3435, 0.7691], ["Ba", 0.6436, 0.6616, 0.8094], ["Zr", 0.2601, 0.4436, 0.7026], ["N", 0.655, 0.986, 0.9094], ["N", 0.4994, 0.1233, 0.6884], ["O", 0.8428, 0.1778, 0.9601], ["Zr", 0.8549, 0.5203, 0.6498], ["O", 0.0445, 0.6883, 0.787], ["O", 0.0737, 0.2678, 0.6891], ["O", 0.7608, 0.2007, 0.8498], ["N", 0.5269, 0.2018, 0.817], ["N", 0.5571, 0.8958, 0.8557], ["Zr", 0.2437, 0.3616, 0.8019], ["O", 0.0324, 0.9396, 0.7623], ["N", 0.0804, 0.4919, 0.9027], ["N", 0.1882, 0.504, 0.792], ["O", 0.8939, 0.9405, 0.6782], ["N", 0.5034, 0.0066, 0.9625], ["O", 0.6799, 0.357, 0.963], ["O", 0.196, 0.055, 0.8055], ["Zr", 0.0503, 0.6568, 0.7173], ["O", 0.0017, 0.6852, 0.6765], ["O", 0.5877, 0.228, 0.9056], ["O", 0.7705, 0.9061, 0.7848], ["N", 0.1569, 0.2996, 0.6337], ["N", 0.6368, 0.3645, 0.7448], ["O", 0.308, 0.8217, 0.914], ["Zr", 0.4065, 0.9653, 0.7218], ["O", 0.9061, 0.8603, 0.8333], ["Zr", 0.6128, 0.0937, 0.8783], ["Ba", 0.768, 0.9356, 0.7285], ["Zr", 0.9871, 0.5581, 0.8747], ["N", 0.9676, 0.4681, 0.7391], ["N", 0.3096, 0.8807, 0.8099], ["O", 0.9001, 0.1941, 0.738], ["Zr", 0.7548, 0.3654, 0.8279], ["N", 0.9764, 0.7031, 0.9029], ["O", 0.9747, 0.1806, 0.9127], ["Zr", 0.5356, 0.1846, 0.9458], ["Zr", 0.1931, 0.9005, 0.7761], ["O", 0.8497, 0.8894, 0.8946], ["N", 0.7659, 0.3767, 0.6844], ["Zr", 0.9196, 0.3211, 0.7051], ["O", 0.1775, 0.8368, 0.6318], ["O", 0.2975, 0.8325, 0.6841], ["O", 0.5794, 0.6215, 0.8614], ["Zr", 0.6739, 0.174, 0.6557], ["Zr", 0.3785, 0.521, 0.8715], ["Ba", 0.1842, 0.1228, 0.9243], ["Zr", 0.971, 0.9927, 0.7974], ["O", 0.272, 0.3628, 0.8432], ["O", 0.133, 0.7492, 0.8559], ["N", 0.5165, 0.0102, 0.6338], ["O", 0.3681, 0.1871, 0.9608], ["N", 0.0392, 0.2032, 0.7966], ["Zr", 0.4917, 0.2645, 0.7766], ["Zr", 0.6396, 0.8176, 0.8823], ["O", 0.171, 0.9985, 0.6774], ["O", 0.1592, 0.0309, 0.8687], ["N", 0.1807, 0.3627, 0.9572], ["N", 0.8309, 0.678, 0.6334], ["N", 0.4501, 0.6863, 0.9032], ["O", 0.0242, 0.5292, 0.6309], ["Zr", 0.2114, 0.664, 0.6584], ["O", 0.1502, 0.8434, 0.9614], ["O", 0.4036, 0.011, 0.8704], ["O", 0.9946, 0.9982, 0.6276], ["O", 0.8337, 0.3336, 0.7887], ["Ba", 0.6004, 0.0044, 0.7973], ["N", 0.9996, 0.5202, 0.9587], ["Zr", 0.4869, 0.8524, 0.9379], ["O", 0.6605, 0.852, 0.9592], ["Ba", 0.1581, 0.1176, 0.7225], ["O", 0.353, 0.3968, 0.9046], ["N", 0.3664, 0.0833, 0.7524], ["O", 0.5165, 0.5204, 0.9601], ["Ba", 0.6999, 0.5173, 0.9171], ["O", 0.3392, 0.6809, 0.6277], ["Zr", 0.9927, 0.8576, 0.6569], ["Zr", 0.8288, 0.505, 0.7631], ["O", 0.8912, 0.663, 0.7346], ["O", 0.7285, 0.4967, 0.8008], ["Zr", 0.5713, 0.3225, 0.704], ["O", 0.29, 0.6237, 0.8494], ["N", 0.3595, 0.1737, 0.6304], ["O", 0.9822, 0.4809, 0.8344], ["O", 0.2142, 0.8063, 0.7387], ["Ba", 0.0071, 0.2332, 0.8604], ["Zr", 0.8323, 0.018, 0.9359], ["Zr", 0.3311, 0.0494, 0.8334], ["O", 0.3625, 0.6239, 0.6811], ["Ba", 0.576, 0.7436, 0.6513], ["O", 0.9718, 0.9964, 0.9595], ["Zr", 0.3619, 0.515, 0.9391], ["Zr", 0.9732, 0.1415, 0.6536], ["N", 0.3985, 0.3635, 0.6922], ["Zr", 0.3489, 0.3326, 0.648], ["O", 0.8004, 0.1356, 0.6815], ["O", 0.8317, 0.1578, 0.6287], ["O", 0.3464, 0.6752, 0.9609], ["O", 0.422, 0.3952, 0.7835]]}, "structure_after_r2scan": {"lattice_angstrom": [[9.567, 5.524, 0.0], [-9.567, 5.524, 0.0], [0.0, 0.0, 47.51]], "sites_fractional": [["Ga", 0.0042, 0.5013, 0.5911], ["Ga", 0.168, 0.832, 0.5919], ["Ga", 0.0059, 0.9999, 0.589], ["Ga", 0.1632, 0.3259, 0.5944], ["Ga", 0.3308, 0.6625, 0.5899], ["Ga", 0.3371, 0.1641, 0.5918], ["Ga", 0.4977, 0.497, 0.5902], ["Ga", 0.6699, 0.8351, 0.5809], ["Ga", 0.5012, 0.9994, 0.5941], ["Ga", 0.6689, 0.331, 0.5896], ["Ga", 0.8335, 0.6674, 0.5936], ["Ga", 0.8327, 0.1673, 0.5898], ["N", 0.1673, 0.6671, 0.5769], ["N", 0.3352, 0.9966, 0.5776], ["N", 0.1708, 0.1663, 0.5769], ["N", 0.3291, 0.4947, 0.5774], ["N", 0.5001, 0.8326, 0.5772], ["N", 0.5035, 0.3337, 0.577], ["N", 0.667, 0.665, 0.5771], ["N", 0.8381, 0.0024, 0.5761], ["N", 0.6653, 0.1625, 0.5767], ["N", 0.8364, 0.502, 0.5777], ["N", 0.0003, 0.8299, 0.5775], ["N", 0.0017, 0.3333, 0.578], ["Ga", 0.166, 0.6671, 0.5361], ["Ga", 0.3334, 0.9997, 0.5368], ["Ga", 0.1685, 0.168, 0.5364], ["Ga", 0.3316, 0.4982, 0.5365], ["Ga", 0.4971, 0.834, 0.5354], ["Ga", 0.5, 0.3325, 0.5361], ["Ga", 0.667, 0.6634, 0.5352], ["Ga", 0.8367, 0.0031, 0.5346], ["Ga", 0.6657, 0.1657, 0.5361], ["Ga", 0.8342, 0.5006, 0.5366], ["Ga", 0.0004, 0.8322, 0.5365], ["Ga", 0.0016, 0.3343, 0.5366], ["N", 0.0, 0.5, 0.5224], ["N", 0.1667, 0.8333, 0.5224], ["N", 0.0, 0.0, 0.5224], ["N", 0.1667, 0.3333, 0.5224], ["N", 0.3333, 0.6667, 0.5224], ["N", 0.3333, 0.1667, 0.5224], ["N", 0.5, 0.5, 0.5224], ["N", 0.6667, 0.8333, 0.5224], ["N", 0.5, 0.0, 0.5224], ["N", 0.6667, 0.3333, 0.5224], ["N", 0.8333, 0.6667, 0.5224], ["N", 0.8333, 0.1667, 0.5224], ["Ga", 0.0, 0.5, 0.4812], ["Ga", 0.1667, 0.8333, 0.4812], ["Ga", 0.0, 0.0, 0.4812], ["Ga", 0.1667, 0.3333, 0.4812], ["Ga", 0.3333, 0.6667, 0.4812], ["Ga", 0.3333, 0.1667, 0.4812], ["Ga", 0.5, 0.5, 0.4812], ["Ga", 0.6667, 0.8333, 0.4812], ["Ga", 0.5, 0.0, 0.4812], ["Ga", 0.6667, 0.3333, 0.4812], ["Ga", 0.8333, 0.6667, 0.4812], ["Ga", 0.8333, 0.1667, 0.4812], ["N", 0.1667, 0.6667, 0.4678], ["N", 0.3333, 1.0, 0.4678], ["N", 0.1667, 0.1667, 0.4678], ["N", 0.3333, 0.5, 0.4678], ["N", 0.5, 0.8333, 0.4678], ["N", 0.5, 0.3333, 0.4678], ["N", 0.6667, 0.6667, 0.4678], ["N", 0.8333, 1.0, 0.4678], ["N", 0.6667, 0.1667, 0.4678], ["N", 0.8333, 0.5, 0.4678], ["N", 0.0, 0.8333, 0.4678], ["N", 1.0, 0.3333, 0.4678], ["Ga", 0.1667, 0.6667, 0.4266], ["Ga", 0.3333, 1.0, 0.4266], ["Ga", 0.1667, 0.1667, 0.4266], ["Ga", 0.3333, 0.5, 0.4266], ["Ga", 0.5, 0.8333, 0.4266], ["Ga", 0.5, 0.3333, 0.4266], ["Ga", 0.6667, 0.6667, 0.4266], ["Ga", 0.8333, 1.0, 0.4266], ["Ga", 0.6667, 0.1667, 0.4266], ["Ga", 0.8333, 0.5, 0.4266], ["Ga", 0.0, 0.8333, 0.4266], ["Ga", 1.0, 0.3333, 0.4266], ["N", 0.0, 0.5, 0.4131], ["N", 0.1667, 0.8333, 0.4131], ["N", 0.0, 0.0, 0.4131], ["N", 0.1667, 0.3333, 0.4131], ["N", 0.3333, 0.6667, 0.4131], ["N", 0.3333, 0.1667, 0.4131], ["N", 0.5, 0.5, 0.4131], ["N", 0.6667, 0.8333, 0.4131], ["N", 0.5, 0.0, 0.4131], ["N", 0.6667, 0.3333, 0.4131], ["N", 0.8333, 0.6667, 0.4131], ["N", 0.8333, 0.1667, 0.4131], ["Ga", 0.0, 0.5, 0.3719], ["Ga", 0.1667, 0.8333, 0.3719], ["Ga", 0.0, 0.0, 0.3719], ["Ga", 0.1667, 0.3333, 0.3719], ["Ga", 0.3333, 0.6667, 0.3719], ["Ga", 0.3333, 0.1667, 0.3719], ["Ga", 0.5, 0.5, 0.3719], ["Ga", 0.6667, 0.8333, 0.3719], ["Ga", 0.5, 0.0, 0.3719], ["Ga", 0.6667, 0.3333, 0.3719], ["Ga", 0.8333, 0.6667, 0.3719], ["Ga", 0.8333, 0.1667, 0.3719], ["N", 0.1667, 0.6667, 0.3584], ["N", 0.3333, 1.0, 0.3584], ["N", 0.1667, 0.1667, 0.3584], ["N", 0.3333, 0.5, 0.3584], ["N", 0.5, 0.8333, 0.3584], ["N", 0.5, 0.3333, 0.3584], ["N", 0.6667, 0.6667, 0.3584], ["N", 0.8333, 1.0, 0.3584], ["N", 0.6667, 0.1667, 0.3584], ["N", 0.8333, 0.5, 0.3584], ["N", 0.0, 0.8333, 0.3584], ["N", 1.0, 0.3333, 0.3584], ["H", 0.3333, 1.0, 0.337], ["H", 0.1667, 0.1667, 0.337], ["H", 0.3333, 0.5, 0.337], ["H", 0.5, 0.8333, 0.337], ["H", 0.6667, 0.6667, 0.337], ["H", 0.6667, 0.1667, 0.337], ["H", 0.8333, 0.5, 0.337], ["H", 0.0, 0.8333, 0.337], ["H", 1.0, 0.3333, 0.337], ["Ga", 0.0017, 0.5042, 0.9984], ["Ga", 0.1658, 0.8362, 0.9989], ["Ga", 0.9945, 0.0002, 0.9977], ["Ga", 0.1652, 0.335, 0.9973], ["Ga", 0.3323, 0.6657, 0.0015], ["Ga", 0.3336, 0.1679, 0.9996], ["Ga", 0.5004, 0.4991, 0.9993], ["Ga", 0.6641, 0.8365, 0.9986], ["Ga", 0.4963, 0.9982, 0.0017], ["Ga", 0.6692, 0.3381, 0.0008], ["Ga", 0.835, 0.6696, 0.0069], ["Ga", 0.8305, 0.1681, 0.9993], ["N", 0.1674, 0.6702, 0.0134], ["N", 0.3293, 0.0008, 0.0141], ["N", 0.1641, 0.1664, 0.0116], ["N", 0.3335, 0.4982, 0.0134], ["N", 0.4995, 0.8322, 0.0144], ["N", 0.5005, 0.3353, 0.0137], ["N", 0.6661, 0.6695, 0.0126], ["N", 0.8302, 0.0009, 0.013], ["N", 0.6663, 0.1692, 0.0138], ["N", 0.8348, 0.5029, 0.0143], ["N", 0.9996, 0.8383, 0.0137], ["N", 0.9991, 0.3346, 0.0128], ["Ga", 0.1667, 0.6673, 0.0543], ["Ga", 0.3326, 0.0002, 0.0546], ["Ga", 0.1663, 0.1671, 0.0534], ["Ga", 0.3326, 0.4989, 0.0543], ["Ga", 0.5001, 0.8332, 0.0549], ["Ga", 0.4997, 0.3333, 0.0545], ["Ga", 0.6646, 0.6672, 0.0549], ["Ga", 0.8331, 0.0005, 0.054], ["Ga", 0.6673, 0.1669, 0.0546], ["Ga", 0.8339, 0.4987, 0.0554], ["Ga", 0.0022, 0.8364, 0.0551], ["Ga", 0.0003, 0.3333, 0.0538], ["N", 0.0, 0.5, 0.0681], ["N", 0.1667, 0.8333, 0.0681], ["N", 0.0, 0.0, 0.0681], ["N", 0.1667, 0.3333, 0.0681], ["N", 0.3333, 0.6667, 0.0681], ["N", 0.3333, 0.1667, 0.0681], ["N", 0.5, 0.5, 0.0681], ["N", 0.6667, 0.8333, 0.0681], ["N", 0.5, 0.0, 0.0681], ["N", 0.6667, 0.3333, 0.0681], ["N", 0.8333, 0.6667, 0.0681], ["N", 0.8333, 0.1667, 0.0681], ["Ga", 0.0, 0.5, 0.1093], ["Ga", 0.1667, 0.8333, 0.1093], ["Ga", 0.0, 0.0, 0.1093], ["Ga", 0.1667, 0.3333, 0.1093], ["Ga", 0.3333, 0.6667, 0.1093], ["Ga", 0.3333, 0.1667, 0.1093], ["Ga", 0.5, 0.5, 0.1093], ["Ga", 0.6667, 0.8333, 0.1093], ["Ga", 0.5, 0.0, 0.1093], ["Ga", 0.6667, 0.3333, 0.1093], ["Ga", 0.8333, 0.6667, 0.1093], ["Ga", 0.8333, 0.1667, 0.1093], ["N", 0.1667, 0.6667, 0.1228], ["N", 0.3333, 1.0, 0.1228], ["N", 0.1667, 0.1667, 0.1228], ["N", 0.3333, 0.5, 0.1228], ["N", 0.5, 0.8333, 0.1228], ["N", 0.5, 0.3333, 0.1228], ["N", 0.6667, 0.6667, 0.1228], ["N", 0.8333, 1.0, 0.1228], ["N", 0.6667, 0.1667, 0.1228], ["N", 0.8333, 0.5, 0.1228], ["N", 0.0, 0.8333, 0.1228], ["N", 1.0, 0.3333, 0.1228], ["Ga", 0.1667, 0.6667, 0.164], ["Ga", 0.3333, 1.0, 0.164], ["Ga", 0.1667, 0.1667, 0.164], ["Ga", 0.3333, 0.5, 0.164], ["Ga", 0.5, 0.8333, 0.164], ["Ga", 0.5, 0.3333, 0.164], ["Ga", 0.6667, 0.6667, 0.164], ["Ga", 0.8333, 1.0, 0.164], ["Ga", 0.6667, 0.1667, 0.164], ["Ga", 0.8333, 0.5, 0.164], ["Ga", 0.0, 0.8333, 0.164], ["Ga", 1.0, 0.3333, 0.164], ["N", 0.0, 0.5, 0.1775], ["N", 0.1667, 0.8333, 0.1775], ["N", 0.0, 0.0, 0.1775], ["N", 0.1667, 0.3333, 0.1775], ["N", 0.3333, 0.6667, 0.1775], ["N", 0.3333, 0.1667, 0.1775], ["N", 0.5, 0.5, 0.1775], ["N", 0.6667, 0.8333, 0.1775], ["N", 0.5, 0.0, 0.1775], ["N", 0.6667, 0.3333, 0.1775], ["N", 0.8333, 0.6667, 0.1775], ["N", 0.8333, 0.1667, 0.1775], ["Ga", 0.0, 0.5, 0.2187], ["Ga", 0.1667, 0.8333, 0.2187], ["Ga", 0.0, 0.0, 0.2187], ["Ga", 0.1667, 0.3333, 0.2187], ["Ga", 0.3333, 0.6667, 0.2187], ["Ga", 0.3333, 0.1667, 0.2187], ["Ga", 0.5, 0.5, 0.2187], ["Ga", 0.6667, 0.8333, 0.2187], ["Ga", 0.5, 0.0, 0.2187], ["Ga", 0.6667, 0.3333, 0.2187], ["Ga", 0.8333, 0.6667, 0.2187], ["Ga", 0.8333, 0.1667, 0.2187], ["N", 0.1667, 0.6667, 0.2321], ["N", 0.3333, 1.0, 0.2321], ["N", 0.1667, 0.1667, 0.2321], ["N", 0.3333, 0.5, 0.2321], ["N", 0.5, 0.8333, 0.2321], ["N", 0.5, 0.3333, 0.2321], ["N", 0.6667, 0.6667, 0.2321], ["N", 0.8333, 1.0, 0.2321], ["N", 0.6667, 0.1667, 0.2321], ["N", 0.8333, 0.5, 0.2321], ["N", 0.0, 0.8333, 0.2321], ["N", 1.0, 0.3333, 0.2321], ["H", 0.3333, 1.0, 0.2536], ["H", 0.1667, 0.1667, 0.2536], ["H", 0.3333, 0.5, 0.2536], ["H", 0.5, 0.8333, 0.2536], ["H", 0.6667, 0.6667, 0.2536], ["H", 0.6667, 0.1667, 0.2536], ["H", 0.8333, 0.5, 0.2536], ["H", 0.0, 0.8333, 0.2536], ["H", 1.0, 0.3333, 0.2536], ["Zr", 0.999, 0.3467, 0.9385], ["Zr", 0.1359, 0.6155, 0.8154], ["O", 0.7042, 0.3292, 0.6278], ["O", 0.0804, 0.4941, 0.6911], ["Zr", 0.3173, 0.7598, 0.8749], ["O", 0.4866, 0.4993, 0.6288], ["O", 0.7472, 0.4335, 0.8646], ["O", 0.5257, 0.9077, 0.7378], ["Zr", 0.0824, 0.6799, 0.9335], ["Zr", 0.3347, 0.0017, 0.655], ["Zr", 0.9666, 0.836, 0.872], ["O", 0.1802, 0.3636, 0.7414], ["Zr", 0.9874, 0.3162, 0.7699], ["Ba", 0.6271, 0.6328, 0.8101], ["Zr", 0.2474, 0.4245, 0.7034], ["N", 0.6369, 0.967, 0.9091], ["N", 0.489, 0.1073, 0.6886], ["O", 0.8328, 0.1675, 0.9598], ["Zr", 0.8474, 0.5084, 0.6499], ["O", 0.0204, 0.6541, 0.7871], ["O", 0.0641, 0.2483, 0.6894], ["O", 0.7403, 0.1715, 0.8499], ["N", 0.5028, 0.1631, 0.8182], ["N", 0.533, 0.8656, 0.8559], ["Zr", 0.2258, 0.3292, 0.8019], ["O", 0.0104, 0.9122, 0.7621], ["N", 0.0539, 0.4762, 0.9029], ["N", 0.1659, 0.4708, 0.794], ["O", 0.8849, 0.9266, 0.6778], ["N", 0.4867, 0.9913, 0.9628], ["O", 0.6707, 0.3433, 0.962], ["O", 0.161, 0.0071, 0.8074], ["Zr", 0.0245, 0.6278, 0.7177], ["O", 0.9942, 0.6722, 0.6765], ["O", 0.5579, 0.2, 0.9045], ["O", 0.7472, 0.8721, 0.7848], ["N", 0.1496, 0.292, 0.6339], ["N", 0.6178, 0.3274, 0.7447], ["O", 0.2848, 0.7929, 0.9162], ["Zr", 0.3888, 0.9422, 0.7213], ["O", 0.8759, 0.8307, 0.8345], ["Zr", 0.5861, 0.0648, 0.8772], ["Ba", 0.754, 0.9091, 0.7291], ["Zr", 0.9587, 0.5374, 0.8746], ["N", 0.9493, 0.4405, 0.7398], ["N", 0.2862, 0.8448, 0.809], ["O", 0.8889, 0.1683, 0.7378], ["Zr", 0.7291, 0.3302, 0.8278], ["N", 0.945, 0.6803, 0.9027], ["O", 0.965, 0.1706, 0.9122], ["Zr", 0.5237, 0.1702, 0.9454], ["Zr", 0.1684, 0.8673, 0.7758], ["O", 0.8358, 0.8797, 0.8964], ["N", 0.756, 0.3617, 0.6842], ["Zr", 0.9079, 0.2986, 0.7057], ["O", 0.1665, 0.8329, 0.6315], ["O", 0.2934, 0.8215, 0.6828], ["O", 0.5718, 0.5998, 0.8632], ["Zr", 0.666, 0.163, 0.6555], ["Zr", 0.3685, 0.495, 0.8711], ["Ba", 0.1756, 0.1111, 0.9231], ["Zr", 0.9483, 0.9619, 0.7978], ["O", 0.2668, 0.3371, 0.8429], ["O", 0.115, 0.7202, 0.8562], ["N", 0.5081, 0.9997, 0.6337], ["O", 0.3588, 0.1761, 0.9609], ["N", 0.0205, 0.1726, 0.7967], ["Zr", 0.4753, 0.2315, 0.7771], ["Zr", 0.6223, 0.7976, 0.8824], ["O", 0.1641, 0.9869, 0.6782], ["O", 0.1406, 0.0055, 0.8697], ["N", 0.171, 0.3519, 0.9572], ["N", 0.8252, 0.6672, 0.6335], ["N", 0.431, 0.6649, 0.9031], ["O", 0.0179, 0.5209, 0.6307], ["Zr", 0.2012, 0.6471, 0.6593], ["O", 0.1304, 0.8299, 0.9614], ["O", 0.3743, 0.9706, 0.871], ["O", 0.9887, 0.9887, 0.6276], ["O", 0.814, 0.3027, 0.7892], ["Ba", 0.5693, 0.9641, 0.7964], ["N", 0.9953, 0.5097, 0.9596], ["Zr", 0.4738, 0.8379, 0.9387], ["O", 0.6535, 0.8465, 0.9596], ["Ba", 0.1456, 0.102, 0.7243], ["O", 0.348, 0.3797, 0.9053], ["N", 0.3444, 0.0492, 0.754], ["O", 0.5079, 0.5081, 0.9602], ["Ba", 0.6609, 0.4871, 0.9122], ["O", 0.3304, 0.6733, 0.6281], ["Zr", 0.9883, 0.8463, 0.6568], ["Zr", 0.8054, 0.4712, 0.7633], ["O", 0.862, 0.6278, 0.7349], ["O", 0.6933, 0.4534, 0.8], ["Zr", 0.5615, 0.306, 0.7038], ["O", 0.2675, 0.5878, 0.8509], ["N", 0.355, 0.1687, 0.6311], ["O", 0.9584, 0.4513, 0.8355], ["O", 0.1916, 0.7795, 0.7374], ["Ba", 0.9938, 0.2352, 0.8597], ["Zr", 0.8223, 0.0039, 0.9342], ["Zr", 0.3047, 0.009, 0.8339], ["O", 0.3463, 0.6044, 0.6812], ["Ba", 0.5644, 0.7384, 0.6527], ["O", 0.963, 0.9893, 0.9594], ["Zr", 0.3527, 0.5009, 0.9394], ["Zr", 0.9636, 0.1277, 0.6538], ["N", 0.3877, 0.3495, 0.6927], ["Zr", 0.3418, 0.3266, 0.6484], ["O", 0.7895, 0.1195, 0.681], ["O", 0.8257, 0.1483, 0.6285], ["O", 0.3483, 0.6621, 0.9624], ["O", 0.3959, 0.3538, 0.7818]]}, "definitions": "The barrier for holes is the channel's valence edge less the insulator's, and that for electrons is the insulator's conduction edge less the channel's. By our own rule, the glass's valence edge passes over one filled level for every 20 anions, which in oxides usually puts it 0.2 to 0.7 eV under the highest, and with nitrogen can put it further. Its conduction edge passes over up to as many empty levels that are spread over fewer than ten atoms.", "run_times": ["r²SCAN and HSE06 on the channel's crystal (4 atoms): 11 s on 16 vCPUs (Intel Xeon).", "melt, quench and vibrations of the glass with PET-MAD, 6 runs (100 atoms): 878 to 2,036 s each on 4 vCPUs (AMD EPYC, Intel Xeon).", "r²SCAN relaxation of the glass in the DFT code, 6 runs (100 atoms): 251 to 513 s each on 16 vCPUs (AMD EPYC, Intel Xeon).", "levels of the glass in the DFT code, once with HSE06 and twice with dielectric-dependent PBE0, 6 runs (100 atoms): 338 to 525 s each on 16 vCPUs (AMD EPYC, Intel Xeon).", "melt and quench of the insulator on the channel with PET-MAD, 10 runs (281 atoms): 863 to 5,090 s each on 16 vCPUs (AMD EPYC, Intel Xeon).", "r²SCAN relaxation of the stack in the DFT code, 10 runs (371 atoms): 368 to 1,240 s each on 16 vCPUs (AMD EPYC, Intel Xeon)."]}